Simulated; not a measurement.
{"formula": "Mg6ZnGa", "space_group": "I4/mmm", "property": "plasma frequency and Fermi velocity", "method": {"name": "r²SCAN", "program": "The DFT code and BoltzTraP2 26.3.1", "known_error": "In our tests on 28 metals, its plasma frequencies missed the measured ones by 13% in the median and were mostly too high, most of all in the magnets Fe and FeSn, at 1.7 and 2.6 times the measured."}, "notes": ["BoltzTraP2 interpolated the bands from 840 irreducible k-points. The sums over the Fermi surface are at 300 K, without spin–orbit coupling. The plasma frequency is Drude's, unscreened. All electrons are taken to have one mean free path λ, which isn't calculated. Correlations that make electrons heavier are left out."], "structure": {"cell": {"a": 4.396, "c": 16.809}, "sites": [["Mg", "4e", 0, 0, 0.2491], ["Mg", "8g", 0, 0.5, 0.1104], ["Zn", "2a", 0, 0, 0], ["Ga", "2b", 0, 0, 0.5]], "relaxed_in": "r²SCAN", "starting_structure": "a calculated one from the Alexandria database"}, "values": {"plasma_frequency_eV": 7.58, "rms_fermi_velocity_1e5_m_per_s": 11.0, "resistivity_times_mean_free_path_1e-16_ohm_m2": 9.78, "lowest_plasma_frequency_eV": 7.48, "highest_plasma_frequency_eV": 7.78, "resistivity_times_mean_free_path_along_best_axis_1e-16_ohm_m2": 9.19, "resistivity_times_mean_free_path_along_worst_axis_1e-16_ohm_m2": 10.1}, "ground_state": {"method": "r²SCAN", "program": "dft", "energy_above_hull_meV_per_atom": 54, "magnetic_order": "none"}, "notes_on_the_results": {"notes": ["The plasma frequency is 7.48 eV in the ab plane and 7.78 along c, with a root mean square of 7.58. On their own k-mesh, these sums have 0.37 states per eV and atom at the Fermi level.", "The resistivity times λ is 10.1 × 10⁻¹⁶ Ω m² in the ab plane and 9.19 along c, with a harmonic mean of 9.78."]}, "run_times": {"this_property": ["r²SCAN single point with band energies (8 atoms, 400 k-points, bands at 60 k-points): 13 s on 4 vCPUs (AMD EPYC).", "r²SCAN single point with band energies, 6 runs (8 atoms, 400 k-points): from 8 s (bands at 302 k-points) to 14 s (bands at 840 k-points) on 16 vCPUs, summing to 59 s.", "BoltzTraP2, band interpolation and Boltzmann transport, 4 runs (8 atoms, 6 bands): from 14 s (60 irreducible k-points) to 16 s (840 irreducible k-points) on 4 vCPUs (AMD EPYC), summing to 58 s.", "Together these used 20 vCPU-minutes."]}}